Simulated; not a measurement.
{"formula": "Pd6CuAg2", "space_group": "C2/m", "property": "electric field gradients and quadrupole couplings", "method": {"name": "r²SCAN", "program": "our DFT code", "known_error": "In our tests on 74 crystals, 83 quadrupole couplings of various elements lay typically 10% from the measured ones, and within 25% four times in five, though small ones can be far off."}, "notes": ["The gradients are for atoms at rest. Vzz is the tensor's principal value of largest size. A coupling is the size of eQVzz/h, for the isotope's tabulated quadrupole moment Q (Stone, IAEA, INDC(NDS)-0833, 2021). A site's number counts its element's sites in the structure's order."], "caution": "Some of these results are doubtful; see the notes after them.", "structure": {"cell": {"a": 8.831, "b": 3.901, "c": 8.359, "beta": 109.62}, "sites": [["Pd", "4i", 0.0081, 0, 0.6798], ["Pd", "4i", 0.326, 0, 0.1059], ["Pd", "4i", 0.3455, 0, 0.789], ["Cu", "2a", 0, 0, 0], ["Ag", "4i", 0.3321, 0, 0.4436]], "relaxed_in": "r²SCAN", "starting_structure": "a calculated one from the Alexandria database"}, "values": {"sites": {"Pd1": {"Vzz_1e21_V_per_m2": -2.95, "asymmetry": 0.33, "isotope": "105Pd", "quadrupole_coupling_size_MHz": 47.1, "highest_NQR_line_MHz": 13.8}, "Pd2": {"Vzz_1e21_V_per_m2": -3.96, "asymmetry": 0.06, "isotope": "105Pd", "quadrupole_coupling_size_MHz": 63.3, "highest_NQR_line_MHz": 19.0}, "Pd3": {"Vzz_1e21_V_per_m2": -1.07, "asymmetry": 0.33, "isotope": "105Pd", "quadrupole_coupling_size_MHz": 17.0, "highest_NQR_line_MHz": 5.0}, "Cu": {"Vzz_1e21_V_per_m2": 0.64, "asymmetry": 0.96, "Vzz_axis": "at 87° to its shortest bond (to Pd)", "isotope": "63Cu", "quadrupole_coupling_size_MHz": 3.39, "highest_NQR_line_MHz": 1.94}, "Ag": {"Vzz_1e21_V_per_m2": -0.85, "asymmetry": 0.49}}}, "ground_state": {"method": "r²SCAN", "program": "our DFT code", "energy_above_hull_meV_per_atom": 16, "magnetic_order": "none"}, "notes_on_the_results": {"notes": ["By Löwdin's projections, Cu's d orbitals hold 9.78 electrons, and dxy + dx²−y² − (dxz + dyz)/2 − dz² is 0.00, with z along the axis of Vzz. These counts move charge from anions to cations, so they compare only between sites with like neighbours, and to about 0.03 electron. A positive imbalance makes Vzz more positive, but uneven p orbitals, which aren't counted, often outweigh it.", "The gradient at Pd1, Pd2 and Pd3 is what is left of large parts that cancel. In our repeats of gradients over 0.3 × 10²¹ V/m² that passed our other checks, our DFT code's and VASP's sizes differed by over a quarter at 3 of 36 sites of Pd and 12 of 55 of Pt.", "At Pd1, Pd2, Pd3 and Ag, a coarser mesh of k-points may change the gradient by up to a quarter, or by 0.04 × 10²¹ V/m² where it is small.", "Where the asymmetry is near 1, Vzz's sign and axis say little."]}, "run_times": {"this_property": ["Our DFT code, r²SCAN single point with electric field gradients, 2 runs (9 atoms): 27 s (1,512 k-points) and 77 s (3,267 k-points) on 16 vCPUs (AMD EPYC).", "Our DFT code, r²SCAN single point (9 atoms, 675 k-points): 18 s on 16 vCPUs (AMD EPYC).", "Together these used 33 vCPU-minutes."]}}